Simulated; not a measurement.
{"formula": "ScMgPt", "space_group": "Pnma", "property": "plasma frequency and Fermi velocity", "method": {"name": "r²SCAN", "program": "The DFT code and BoltzTraP2 26.3.1", "known_error": "In our tests on 28 metals, its plasma frequencies missed the measured ones by 13% in the median and were mostly too high, most of all in the magnets Fe and FeSn, at 1.7 and 2.6 times the measured."}, "notes": ["BoltzTraP2 interpolated the bands from 400 irreducible k-points. The sums over the Fermi surface are at 300 K, without spin–orbit coupling. The plasma frequency is Drude's, unscreened. All electrons are taken to have one mean free path λ, which isn't calculated. Correlations that make electrons heavier are left out."], "values": {"plasma_frequency_eV": 3.67, "rms_fermi_velocity_1e5_m_per_s": 4.54, "resistivity_times_mean_free_path_1e-16_ohm_m2": 17.5, "lowest_plasma_frequency_eV": 2.91, "highest_plasma_frequency_eV": 4.45, "resistivity_times_mean_free_path_along_best_axis_1e-16_ohm_m2": 11.0, "resistivity_times_mean_free_path_along_worst_axis_1e-16_ohm_m2": 32.1}, "structure": {"cell": {"a": 6.659, "b": 4.12, "c": 8.285}, "sites": [["Sc", "4c", 0.035, 0.25, 0.1702], ["Mg", "4c", 0.1384, 0.25, 0.5604], ["Pt", "4c", 0.2367, 0.25, 0.8746]], "relaxed_in": "r²SCAN", "starting_structure": "a calculated one from the Alexandria database"}, "ground_state": {"method": "r²SCAN", "program": "dft", "energy_above_hull_meV_per_atom": 0, "magnetic_order": "none"}, "notes_on_the_results": {"notes": ["The plasma frequency is 4.45 eV along b, 3.48 along a and 2.91 along c, with a root mean square of 3.67. On their own k-mesh, these sums have 0.47 states per eV and atom at the Fermi level.", "The resistivity times λ is 11.0 × 10⁻¹⁶ Ω m² along b, 20.2 along a and 32.1 along c, with a harmonic mean of 17.5."]}, "run_times": {"this_property": ["r²SCAN single point with band energies, 5 runs (12 atoms, 200 k-points): from 12 s (bands at 69 k-points) to 25 s (bands at 320 k-points) on 16 vCPUs (Intel Xeon), summing to 97 s.", "BoltzTraP2, band interpolation and Boltzmann transport, 3 runs (12 atoms, 8 bands): from 5 s (168 irreducible k-points) to 6 s (400 irreducible k-points) on 4 vCPUs (Intel Xeon), summing to 17 s.", "Together these used 27 vCPU-minutes."]}}